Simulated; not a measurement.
{"formula": "Ti12ZnGa3", "space_group": "P4/mmm", "property": "a calculation that gave no result", "of": {"calculation": "the spins' linear response", "settings": {"transition": "Néel", "functional": "r2SCAN"}}, "method": {"name": "the spins' linear response, for the crystal as relaxed in r²SCAN", "program": "dft"}, "caution": "The crystal's structure or ground state is in some doubt; see the notes after the results.", "structure": {"cell": {"a": 4.027, "c": 15.956}, "sites": [["Ti", "1a", 0, 0, 0], ["Ti", "1b", 0, 0, 0.5], ["Ti", "2g", 0, 0, 0.2494], ["Ti", "4i", 0, 0.5, 0.1252], ["Ti", "4i", 0, 0.5, 0.375], ["Zn", "1c", 0.5, 0.5, 0], ["Ga", "1d", 0.5, 0.5, 0.5], ["Ga", "2h", 0.5, 0.5, 0.2493]], "relaxed_in": "r²SCAN", "starting_structure": "a calculated one from the Alexandria database"}, "ground_state": {"method": "r²SCAN", "program": "dft", "energy_above_hull_meV_per_atom": 10, "magnetic_order": "antiferromagnetic"}, "notes_on_the_results": {"notes": ["The calculation in r²SCAN gave no ordering temperature. The response couldn't be completed, as happens where a moment dies on the finer mesh or the state is unstable, so there are no values.", "The remaining notes are on the crystal's structure and ground state.", "DFT often gives a metal weak moments that the real one lacks, so this one's may not be real."]}, "run_times": {"this_calculation": ["r²SCAN single point (16 atoms, 64 k-points, spin-polarised, light settings): 21 s on 4 vCPUs (AMD EPYC).", "r²SCAN single point with exchange couplings, stopped by an error (16 atoms, 432 k-points, spin-polarised): 18 min on 16 vCPUs (AMD EPYC).", "Together these used 4.7 vCPU-hours."]}}